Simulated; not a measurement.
{"formula": "Y3Mg3Ag2Zn", "space_group": "P-62m", "property": "relaxed structure and formation energy", "method": {"name": "r²SCAN", "program": "dft", "known_error": "On alloys and other crystals with few anions or none in our tests, it missed measured formation enthalpies by 0.05 eV per atom and volumes by 1.5% on average. Its competing phases and elements may have used any of our builds. Put on one zero, their energies agreed within 0.13 meV per atom in nine of ten, but about one magnetic run in fifty ended in another state."}, "notes": ["A learned potential took the relaxation's first steps, and DFT finished it. No distortion of lower symmetry was looked for, except any that an order of spins or orbitals brings, so the crystal may be unstable against one.", "The hull is built from a list of measured and predicted phases of these elements, in the same method. Most of those were relaxed by a learned potential and then loosely by DFT, which in a few left the potential's cell as it was.", "In our tests the cohesive energies of 22 transition metals missed by 0.4 eV per atom on average, and a compound carries its elements' errors in proportion.", "The states at the Fermi level are averaged over about 0.1 eV.", "The formation energy is relative to hcp Y (ferromagnetic in r²SCAN, unlike the real metal; the moments lower that metal by about 40 meV per Y atom), hcp Mg, fcc Ag and hcp Zn.", "Our list of phases has no other structure of this formula, so none was compared."], "structure": {"cell": {"a": 7.683, "c": 4.086}, "sites": [["Y", "3f", 0.4103, 0, 0], ["Mg", "3g", 0.757, 0, 0.5], ["Ag", "2d", "1/3", "2/3", 0.5], ["Zn", "1a", 0, 0, 0]], "relaxed_in": "r²SCAN", "before_relaxation": {"source": "a calculated one from the Open Quantum Materials Database", "space_group": "P-62m", "cell": {"a": 7.671, "c": 4.137}, "sites": [["Y", "3f", 0.4098, 0, 0], ["Mg", "3g", 0.7556, 0, 0.5], ["Ag", "2d", "1/3", "2/3", 0.5], ["Zn", "1a", 0, 0, 0]]}}, "values": {"formation_energy_eV_per_atom": -0.291, "energy_above_hull_meV_per_atom": 7, "cohesive_energy_eV_per_atom": 3.04, "band_gap_eV": 0.0, "states_at_fermi_level_per_eV_per_atom": 0.68, "unenhanced_sommerfeld_coefficient_mJ_per_K2_per_mol_of_atoms": 1.61, "density_g_per_cm3": 4.94, "volume_Å3_per_atom": 23.21, "magnetic_order": "none", "dimensions_of_bonding": 3, "is_polar": false, "nearest_neighbours_Å": {"Mg–Zn": 2.77, "Mg–Ag": 2.97, "Y–Ag": 3.09}, "neighbours": {"Y": "4 Ag at 3.09 Å, 1 Zn at 3.15 Å and 6 Mg (2 at 3.36 and 4 at 3.42 Å)", "Mg": "2 Zn at 2.77 Å, 2 Ag at 2.97 Å, 2 Mg at 3.23 Å and 6 Y (2 at 3.36 and 4 at 3.42 Å)", "Ag": "3 Mg at 2.97 Å and 6 Y at 3.09 Å", "Zn": "6 Mg at 2.77 Å and 3 Y at 3.15 Å"}, "lowest_mixture_of_other_formulas": [{"formula": "YMgAg", "space_group": "P-62m", "share_of_atoms": 0.5, "formation_energy_eV_per_atom": -0.284, "structure_is_from": "the Materials Project"}, {"formula": "Y3Mg3AgZn2", "space_group": "P-62m", "share_of_atoms": 0.5, "formation_energy_eV_per_atom": -0.312, "structure_is_from": "OQMD"}], "energy_above_that_mixture_meV_per_atom": 7}, "notes_on_the_results": {"notes": ["No lower state came from starting with parallel or opposed spins. The first, coarse run had moments, which died in the relaxation."]}, "run_times": {"relaxation_and_ground_state": ["The learned potential PET-MAD, first guess at the structure, which DFT may not use (9 atoms): 13 s on 4 vCPUs (Intel Xeon).", "r²SCAN single point, 10 runs (9 atoms): from 12 s (250 k-points, light settings) to 32 s (54 k-points, spin-polarised) on 4 vCPUs (AMD EPYC), summing to 3.1 min.", "r²SCAN single point, 4 runs (18 atoms, spin-polarised, light settings): from 13 s (5×5×5 k-mesh) to 31 s (162 k-points) on 16 vCPUs (AMD EPYC), summing to 90 s.", "r²SCAN relaxation, 2 runs (9 atoms): 14 s (588 k-points, 5 steps) and 20 s (250 k-points, spin-polarised, 6 steps) on 16 vCPUs (AMD EPYC).", "r²SCAN single point with band energies (9 atoms, 250 k-points, bands at 120 k-points): 12 s on 16 vCPUs (AMD EPYC).", "Together these used 50 vCPU-minutes."]}}